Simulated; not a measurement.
{"formula": "Hf1.5Ti1.5Ni20B6", "space_group": "Fm-3m", "property": "random alloy", "of": {"alloy": "(Hf1-xTix)3Ni20B6", "x": 0.5}, "method": {"name": "r²SCAN on a special quasirandom cell of 116 atoms, at 0 K and without the entropy of mixing", "program": "The DFT code, and icet 4.0 for the arrangement", "known_error": "We have no test on such alloys, and in our tests on eight alloys of two metals, the mixing energy missed the measured or fitted one by 17 meV per atom on average, and by 48 in Cu–Au."}, "notes": ["In our tests two codes' mixing energies differed by up to 1.3 meV per atom, which here would be 0.05 eV in the interaction parameter.", "Neither end member was found to have moments, and the cell was calculated without spin.", "The cell has only 12 shared sites, so it is a rough stand-in for a random alloy.", "The distances are means over each shared site's 4 or 18 nearest atoms.", "Hf is spread evenly over 2 kinds of site, though real atoms may prefer one."], "structure": {"cell": {"a": 10.502}, "sites": [[{"Hf": 0.5, "Ti": 0.5}, "4a", 0, 0, 0], [{"Hf": 0.5, "Ti": 0.5}, "8c", 0.25, 0.25, 0.25], ["Ni", "32f", 0.3845, 0.3845, 0.3845], ["Ni", "48h", 0, 0.1716, 0.1716], ["B", "24e", 0.2676, 0, 0]], "relaxed_in": "r²SCAN", "starting_structure": "one between the relaxed Hf3Ni20B6 and Ti3Ni20B6, both begun in the structure of Hf3Ni20B6, which is a calculated one from the Materials Project"}, "values": {"mixing_energy_meV_per_atom": 0.9, "interaction_parameter_eV_per_shared_site": 0.035, "formation_energy_eV_per_atom": -0.435, "density_g_per_cm3": 9.05, "volume_Å3_per_atom": 9.98, "volume_above_vegards_law_percent": 0.0, "mean_nearest_neighbour_distances_Å": {"Hf–Ni": 2.54, "Hf–B": 2.81, "Ti–Ni": 2.48, "Ti–B": 2.81}}, "ground_state": {"method": "r²SCAN", "program": "dft", "energy_above_hull_meV_per_atom": 1}, "notes_on_the_results": {"notes": ["The mixing energy takes the end members on the cell's own k-points, and would be 0.9 meV per atom with them on their usual meshes. In our tests on small cells of metals, the k-points left errors of up to 4 meV per atom in the mixing energy.", "The structure is the supercell's average, in Hf3Ni20B6's symmetry, and the atoms lie up to 0.06 Å from its sites. A learned potential took the relaxation's first steps, and DFT finished it.", "The formation energy is relative to hcp Hf, ω-Ti (lower in r²SCAN than its usual form), ferromagnetic fcc Ni and α-rhombohedral B."]}, "run_times": {"this_property": ["The learned potential PET-OMat, first guess at the structure, which DFT may not use, 2 runs (29 atoms): 7 to 12 s each on 4 vCPUs (AMD EPYC).", "r²SCAN single point, 6 runs (29 atoms): from 23 s (128 k-points, light settings) to 40 s (5×5×5 k-mesh, spin-polarised, light settings) on 4 vCPUs (AMD EPYC), summing to 3.3 min.", "r²SCAN single point, 7 runs: from 15 s (29 atoms, 7×7×7 k-mesh) to 76 s (58 atoms, 64 k-points, spin-polarised, light settings) on 16 vCPUs (AMD EPYC), summing to 5.1 min.", "r²SCAN relaxation, 2 runs (29 atoms, 5×5×5 k-mesh, spin-polarised, 5 steps): 24 to 30 s each on 16 vCPUs (AMD EPYC).", "r²SCAN single point with band energies (29 atoms, 6×6×6 k-mesh, bands at 47 k-points): 23 s on 16 vCPUs (AMD EPYC).", "r²SCAN single point with density of states (29 atoms, 4×4×4 k-mesh, 8×8×8 k-mesh for the density of states): 14 s on 16 vCPUs (AMD EPYC).", "r²SCAN+SOC single point with density of states (29 atoms, 4×4×4 k-mesh, 8×8×8 k-mesh for the density of states): 41 s on 16 vCPUs (AMD EPYC).", "r²SCAN single point, 6 runs (29 atoms): from 12 s (5×5×5 k-mesh, light settings) to 25 s (5×5×5 k-mesh, spin-polarised, light settings) on 4 vCPUs (AMD EPYC), summing to 1.9 min.", "r²SCAN single point, 9 runs: from 10 s (29 atoms, 7×7×7 k-mesh) to 11 min (116 atoms, 96 k-points) on 16 vCPUs (AMD EPYC), summing to 17 min.", "r²SCAN relaxation, 3 runs: from 19 s (29 atoms, 5×5×5 k-mesh, spin-polarised, 5 steps) to 9.3 min (116 atoms, 45 k-points, 4 steps) on 16 vCPUs (AMD EPYC), summing to 10 min.", "r²SCAN single point with band energies (29 atoms, 6×6×6 k-mesh, bands at 47 k-points): 16 s on 16 vCPUs (AMD EPYC).", "The learned potential PET-MAD, relaxations of the shaken end members, with the choice of their supercell (116 atoms): 51 s on 4 vCPUs (AMD EPYC).", "icet and the learned potential PET-MAD, search for a special quasirandom structure, and its relaxation to start DFT from (116 atoms): 42 s on 4 vCPUs (AMD EPYC).", "Together these used 9.6 vCPU-hours.", "Of these, the runs added for a random alloy's supercell (methods run: a learned potential, r²SCAN) used 9.4 vCPU-hours.", "A calculation may also rest on runs that weren't added for it.", "Its runs, timed or not, include those on its pure end members."]}}